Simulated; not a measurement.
{"formula": "Li2UN2", "space_group": "P-3m1", "property": "a calculation that gave no result", "of": {"calculation": "the dielectric response"}, "method": {"name": "the dielectric response, for the crystal as relaxed in r²SCAN", "program": "dft"}, "notes": ["Perturbation theory here doesn't take r²SCAN with spin. So this calculation moves atoms for the vibrations and the Born charges, and takes the electronic permittivity from HSE06, or failing that from PBEsol. It also repeats the whole in PBEsol, for comparison. But where the gap on the k-mesh is under 0.3 eV, it first relaxes the crystal again, with a U or in PBEsol, and in PBEsol perturbation theory gives everything.", "The remaining notes are on the crystal's structure and ground state.", "A partly filled 5f shell has several states in r²SCAN, and a calculation can end in one that is up to 0.1 eV per atom above the lowest, with another gap and another ranking of the magnetic orders. In our tests, r²SCAN's volumes for metals with moments on uranium ran from 4% too small to 7% too large. In our tests against measurement, r²SCAN bound U₂N₃ too strongly, by 0.12 to 0.15 eV per atom, though it had UN's formation energy right.", "Spin–orbit coupling, which is left out, splits the 5f bands of uranium, and DFT can miss strong correlation in them, so the real states at the Fermi level may be quite different.", "r²SCAN can give a metal moments that are too large, or that the real one lacks, and can choose the wrong order."], "caution": "The crystal's structure or ground state is in some doubt; see the notes after the results.", "structure": {"cell": {"a": 3.507, "c": 5.509}, "sites": [["Li", "2d", "1/3", "2/3", 0.3959], ["U", "1a", 0, 0, 0], ["N", "2d", "1/3", "2/3", 0.772]], "relaxed_in": "r²SCAN", "starting_structure": "a calculated one from the Materials Project"}, "ground_state": {"method": "r²SCAN", "program": "dft", "energy_above_hull_meV_per_atom": 42, "magnetic_order": "antiferromagnetic", "kind_of_order_is_decided_in_this_method": false}, "notes_on_the_results": {"notes": ["With an atom moved, the magnetic atoms' orbitals changed their filling, so the response couldn't be followed.", "The remaining notes are on the crystal's structure and ground state.", "The crystal's relaxation began in space group P-3 with 15 atoms in the primitive cell, and ended within 0.03 Å of the higher symmetry of space group P-3m1.", "The ground state's moments on uranium are the spins alone, without the orbital moments that spin–orbit coupling brings. The real moments on uranium, and their order, may be quite different, and in many such metals they vanish.", "The magnetic order is undecided, since the lowest states are too close to rank with confidence."]}, "run_times": {"this_calculation": ["r²SCAN+U single point, 9 runs (spin-polarised): from 13 s to 11 min (both of those: 30 atoms, 32 k-points) on 16 vCPUs (AMD EPYC), summing to 27 min.", "r²SCAN+U single point (30 atoms, 144 k-points, spin-polarised): 6.6 min on 32 vCPUs (AMD EPYC).", "r²SCAN+U search for the lowest filling of the orbitals, 2 runs (30 atoms, spin-polarised, light settings): 65 s (9 k-points) and 7.5 min (12 k-points) on 4 vCPUs (AMD EPYC).", "r²SCAN+U relaxation, 2 runs (30 atoms, spin-polarised): 25 min (60 k-points, 17 steps) and 31 min (75 k-points, 21 steps) on 16 vCPUs (AMD EPYC).", "r²SCAN+U relaxation (30 atoms, 108 k-points, spin-polarised, 2 steps): 8.1 min on 32 vCPUs (AMD EPYC).", "r²SCAN+U single point, with its SCF unconverged, 2 runs (30 atoms, spin-polarised): 1.7 min (32 k-points) and 6.9 min (144 k-points) on 16 vCPUs (AMD EPYC).", "r²SCAN+U relaxation, with its SCF unconverged (30 atoms, 108 k-points, spin-polarised): 4.2 min on 16 vCPUs (AMD EPYC).", "r²SCAN+U single point with band energies, 2 runs (10 atoms, 324 k-points, spin-polarised): 95 s (bands at 54 k-points) and 99 s (bands at 518 k-points) on 16 vCPUs (AMD EPYC).", "r²SCAN+U single point with Berry-phase polarisation (10 atoms, 484 k-points, spin-polarised): 2.2 min on 16 vCPUs (AMD EPYC).", "Together these used 36 vCPU-hours."]}}